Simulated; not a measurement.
{"property": "energy of a planar fault", "host": "Ag", "host_structure": "fcc", "fault": "intrinsic stacking fault on (1 1 1)", "condition": "−3% of normal strain", "series": ["The intrinsic stacking fault on (1 1 1) in fcc Ag, by normal strain"], "definition": "The energy is the excess over the perfect crystal, for each unit of the fault's area. The strain lies along the normal, with the plane's lattice held. Every functional's energy is at r²SCAN's constant normal stress, and counts the work done against that, which is most of the strain's effect, so their agreement on it says little.", "method": "r²SCAN, with plane waves and PAW, in a periodic cell of 11 atoms with no vacuum, and one fault in its 25 Å. The stacking defines the structure, so none was searched for. The atoms and the cell relaxed along the normal, keeping the threefold symmetry. The plane waves faded out smoothly about a cutoff of 420 eV, with Gaussian smearing of 0.2 eV, and energies are taken to zero width. It was relaxed on 21×21×3 k-points, and its energy is on 38×38×5. The DFT code's search for lower electronic states ran on each final structure, and included magnetic ones. PBEsol, RPBE and LDA repeated it as single points on r²SCAN's structures, at 330, 330 and 330 eV. The structures were scaled by 0.988 for PBEsol, 1.026 for RPBE and 0.975 for LDA, which brings the pure host to that functional's own volume. There is no spin–orbit coupling, and no vibration or temperature. Neighbours are listed out to 3.54 Å, or to 1.22 times the nearest one's distance if that is more.", "known_errors": "Against measured intrinsic faults in eight fcc metals, three of them from compilations, the median error was 7% (11 mJ/m²) in r²SCAN, 9% in PBEsol and 21% in RPBE. Other stackings weren't checked, nor any hcp metal but Co. Cells half as long again moved 14 faults' energies by 1.2 mJ/m² (0.5%) on average, and at most by 9 (2.5%). A metal's expansion is an estimate, corrected by the finer mesh's stress and a guessed stiffness, and can differ by 0.05 Å from its relaxed structure's. The effect of strain or of carriers hasn't been checked against measurements.", "fault_energy_mJ_per_m2": {"r2SCAN": 29.3, "PBEsol": 35.6, "RPBE": 23.9, "LDA": 39.5}, "agreement": "The methods agree on the sign. They span 15.6, or 49% of their mean size.", "at_the_fault_r2SCAN": {"energy_for_each_cell_of_the_plane_meV": 13.4, "area_of_that_cell_ang2": 7.3, "on_the_coarser_mesh_mJ_per_m2": 27.6, "expansion_along_the_normal_ang": 0.02, "layers_by_cubic_or_hexagonal_stacking": "ccccchhcccc", "nearest_inequivalent_atoms": [{"element": "Ag", "height_ang": -3.46, "stacking": "cubic", "neighbours_ang": "6 Ag at 2.847, 6 Ag at 2.903", "bader_charge_e": 0.0}, {"element": "Ag", "height_ang": -1.15, "stacking": "hexagonal", "neighbours_ang": "6 Ag at 2.851, 6 Ag at 2.903", "bader_charge_e": 0.0}]}, "perfect_crystal_r2SCAN": {"space_group": "Fm-3m (225)", "unstrained_cell_to_which_the_indices_refer": {"a_ang": 4.105, "b_ang": 4.105, "c_ang": 4.105, "alpha": 90.0, "beta": 90.0, "gamma": 90.0}, "bulk_modulus_at_fixed_shape_and_sites_GPa": 103, "stress_xx_yy_zz_GPa_tension_positive": [-2.6, -2.6, -5.6], "atoms": [{"element": "Ag", "neighbours_ang": "6 Ag at 2.845, 6 Ag at 2.903", "bader_charge_e": 0.0}]}, "structure_r2SCAN": {"space_group": "P-3m1 (164)", "cell_ang": [[2.903, 0.0, 0.0], [1.451, 2.514, 0.0], [0.0, 0.0, 25.309]], "atoms_ang": ["Ag 0.000 0.000 -0.009", "Ag 2.903 1.676 2.290", "Ag 1.451 0.838 4.588", "Ag 0.000 0.000 6.887", "Ag 2.903 1.676 9.186", "Ag 1.451 0.838 11.490", "Ag 2.903 1.676 13.800", "Ag 1.451 0.838 16.104", "Ag 0.000 0.000 18.403", "Ag 2.903 1.676 20.702", "Ag 1.451 0.838 23.001"]}, "run_times": ["r²SCAN relaxation of the perfect crystal, in the DFT code (1 atoms): 11 s on 8 vCPUs (AMD EPYC).", "r²SCAN relaxation of a fault, with single points of it and of the perfect crystal, in the DFT code (11 atoms): 452 s on 16 vCPUs (Intel Xeon).", "PBEsol search for the perfect crystal's volume, in the DFT code (1 atoms): 5 s on 8 vCPUs (AMD EPYC).", "PBEsol single points on r²SCAN's structures, in the DFT code (11 atoms): 230 s on 16 vCPUs (Intel Xeon).", "RPBE search for the perfect crystal's volume, in the DFT code (1 atoms): 6 s on 8 vCPUs (AMD EPYC).", "RPBE single points on r²SCAN's structures, in the DFT code (11 atoms): 251 s on 16 vCPUs (Intel Xeon).", "LDA search for the perfect crystal's volume, in the DFT code (1 atoms): 4 s on 8 vCPUs (AMD EPYC).", "LDA single points on r²SCAN's structures, in the DFT code (11 atoms): 254 s on 16 vCPUs (Intel Xeon)."]}